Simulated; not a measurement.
{"formula": "Sr3Pd7Ag2", "space_group": "R-3m", "property": "electric field gradients and quadrupole couplings", "method": {"name": "r²SCAN", "program": "our DFT code", "known_error": "In our tests on 74 crystals, 83 quadrupole couplings of various elements lay typically 10% from the measured ones, and within 25% four times in five, though small ones can be far off."}, "notes": ["The gradients are for atoms at rest. Vzz is the tensor's principal value of largest size. A coupling is the size of eQVzz/h, for the isotope's tabulated quadrupole moment Q (Stone, IAEA, INDC(NDS)-0833, 2021). A site's number counts its element's sites in the structure's order."], "caution": "Some of these results are doubtful; see the notes after them.", "values": {"sites": {"Sr1": {"Vzz_1e21_V_per_m2": 4.98, "asymmetry": 0.0, "isotope": "87Sr", "quadrupole_coupling_size_MHz": 36.7, "highest_NQR_line_MHz": 6.12}, "Sr2": {"Vzz_1e21_V_per_m2": 0.75, "asymmetry": 0.0, "isotope": "87Sr", "quadrupole_coupling_size_MHz": 5.52, "highest_NQR_line_MHz": 0.921}, "Pd1": {"Vzz_1e21_V_per_m2": -10.0, "asymmetry": 0.0, "Vzz_axis": "along c", "isotope": "105Pd", "quadrupole_coupling_size_MHz": 160, "highest_NQR_line_MHz": 48.0}, "Pd2": {"Vzz_1e21_V_per_m2": -9.17, "asymmetry": 0.44, "Vzz_axis": "at 40° to its shortest bond (to Pd)", "isotope": "105Pd", "quadrupole_coupling_size_MHz": 146, "highest_NQR_line_MHz": 42.4}, "Ag": {"Vzz_1e21_V_per_m2": -11.8, "asymmetry": 0.0}}}, "structure": {"cell": {"a": 5.543, "c": 26.908}, "sites": [["Sr", "3a", 0, 0, 0], ["Sr", "6c", 0, 0, 0.1396], ["Pd", "3b", 0, 0, 0.5], ["Pd", "18h", 0.166, 0.834, 0.2495], ["Ag", "6c", 0, 0, 0.3332]], "relaxed_in": "r²SCAN", "starting_structure": "a calculated one from the Alexandria database"}, "ground_state": {"method": "r²SCAN", "program": "our DFT code", "energy_above_hull_meV_per_atom": 0, "magnetic_order": "none"}, "notes_on_the_results": {"notes": ["By Löwdin's projections, Pd1's d orbitals hold 9.40 electrons, and dxy + dx²−y² − (dxz + dyz)/2 − dz² is +0.08, with z along the axis of Vzz; Pd2's d orbitals hold 9.43 electrons, and dxy + dx²−y² − (dxz + dyz)/2 − dz² is +0.08, with z along the axis of Vzz. These counts move charge from anions to cations, so they compare only between sites with like neighbours, and to about 0.03 electron. A positive imbalance makes Vzz more positive, but uneven p orbitals, which aren't counted, often outweigh it.", "The gradient at Pd1 and Pd2 is what is left of large parts that cancel. In our repeats of gradients over 0.3 × 10²¹ V/m² that passed our other checks, our DFT code's and VASP's sizes differed by over a quarter at 3 of 36 sites of Pd and 12 of 55 of Pt.", "At Sr1, Sr2 and Ag, a coarser mesh of k-points may change the gradient by up to a quarter, or by 0.04 × 10²¹ V/m² where it is small."]}, "run_times": {"this_property": ["Our DFT code, r²SCAN single point with electric field gradients (12 atoms, 864 k-points): 14 s on 16 vCPUs (AMD EPYC).", "Our DFT code, r²SCAN single point with electric field gradients (12 atoms, 392 k-points): 25 s on 4 vCPUs (AMD EPYC).", "Our DFT code, r²SCAN single point (12 atoms, 392 k-points): 37 s on 4 vCPUs (AMD EPYC).", "Together these used 7.9 vCPU-minutes."]}}